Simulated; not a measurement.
{"step": "CCCCC* → CCCC* + C*", "face": "NiSi₂(111)", "about": "Part of a survey of atoms and small clusters of C, B, Si and P, some with N or O, which a precursor or co-reactant might leave in the thermal atomic layer deposition of NiSi2 on itself. The slab was cut from the crystal at rev-vdW-DF2's lattice (a = 5.437 Å), and is 10.9 Å thick, with its lowest 50% of atoms held and Si outermost. In rev-vdW-DF2 it had the lowest surface energy of 18 endings of 9 low-index faces that aren't polar, each in its smallest cell, at chemical potentials midway between those of the film's equilibria with its two neighbouring solids. In rev-vdW-DF2's tests of this slab with Cl, CO and an adatom, a finer k-mesh than the energies' moved an energy of adsorption by up to 0.02 eV (2.5%), a wider cell (where the site was the same) by 0.009 eV (1.1%), and more held layers by 0.01 eV (1.2%), where the percentages are of those energies' mean size.", "method": "Plane-wave PAW DFT in our DFT code. rev-vdW-DF2 made the structures and vibrations, from starts that learned potentials proposed, and r²SCAN+rVV10, optB88-vdW and RPBE are single points on those structures. optB88-vdW is close kin to rev-vdW-DF2, so their agreement shows little, and RPBE has no dispersion, so it binds large fragments too weakly. A star marks what is adsorbed. Each fragment is alone in its cell on a clean face, where a film that grows is crowded and rough. Energies are electronic, with no zero-point energy unless they say so. The slab is Ni36Si72, with its lowest 54 atoms held, in a cell of 1.15 nm² by 27.5 Å, with a dipole correction. Its k-mesh is 2×2 shifted for structures and 3×3 shifted for energies, which are extrapolated from a Gaussian smearing of 0.2 eV. Each energy had a search for lower electronic states. rev-vdW-DF2's also tested for a magnet, and the other methods have spin only where it found one. Wavenumbers are with the slab held still, so by the reduced mass the stretch of a bond to one of its atoms is too low, by up to about half where that atom is much the lighter. Reactants and products are each at their lowest found, and apart, from runs that aren't among those timed here. Atoms count as bonded within 1.22 times the sum of their covalent radii plus 0.1 Å, and hollows of different stacking aren't told apart.", "search": "The learned potential PET-MAD began 18 scans and 40 guesses with the bonds half made, and refined the lowest, which it also tried at 24 other places. Another learned potential climbed from 32 copies of the lowest tops. DFT tried 2 of the lowest paths, and a lower one may exist. Moves between sites and conformers are taken to be faster than the step. One calculator jumped between all these structures, which is the likely cause of any warning on its trajectory's energy.", "known_errors": ["Against 15 barriers of small molecules on Ru, Rh, Ir and NiAl, derived from measurements (three are those of functionals that match molecular beams, one of them RPBE), the mean absolute error was 0.41 eV (46% of the mean size) in rev-vdW-DF2, 0.50 (55%) in r²SCAN+rVV10, 0.35 (39%) in optB88-vdW and 0.16 (18%) in RPBE. On average rev-vdW-DF2 put the 7 from the gas 0.56 eV (77%) too low, the 5 splittings on the surface 0.29 eV (31%) too low and the 3 recombinations 0.28 eV (22%) too high. In rev-vdW-DF2, 29 differences between them of over 0.2 eV (0.87 on average) were 58% off, and 86% had the right sign. So rev-vdW-DF2 missed our pass mark (0.2 eV and 25%, with differences under 50% off and 85% right in sign). RPBE met it. Trends between faces are barely tested. No measured case had a halogen, a precursor or a large ligand, or was on Mo or a silicide.", "No measured case had B, Si, P, a bare cluster or a C–C scission, and the error in an energy of formation grows with each atom.", "A random 162 steps were searched again on PET-MAD alone, about three times as hard and from another seed. In rev-vdW-DF2 its top was over 0.1 eV lower (about 14% of a typical barrier) in 24, and that much higher in 11. Only 10 of the lower ones were converged saddles that lead to the products, and those were at most 0.5 eV lower.", "As a test of the program alone, VASP made r²SCAN+rVV10 single points on the same structures for 1099 steps of smaller fragments without spin. Its barriers differed from our DFT code's by a mean 0.004 eV (0.6% of their mean size), and by at most 0.03."], "outcome": "The top is a saddle that was converged on DFT's forces, with a negative curvature along its mode. DFT relaxations from its two sides gave the structures before and after it. Those could stop at 0.05 eV/Å, so either may be a shelf and no true minimum.", "top_above_the_reactants_eV": {"rev-vdW-DF2": 1.76, "r²SCAN+rVV10": 2.06, "optB88-vdW": 1.75, "RPBE": 1.88, "range": "0.31 eV, 17% of their mean size (0.31 eV without RPBE)"}, "reaction_energy_eV": {"rev-vdW-DF2": 1.12, "r²SCAN+rVV10": 1.62, "optB88-vdW": 1.09, "RPBE": 1.16, "range": "0.53 eV, 42% of their mean size (0.53 eV without RPBE)", "signs": "agree"}, "rates": {"about": "By transition-state theory, at kT/h over the highest in free energy of the top and the two sides, with no tunnelling, diffusion or count of equivalent paths. Where two fragments meet, a constant is per site, and is to be multiplied by both coverages. The adsorbate's atoms vibrate harmonically on a rigid slab, with imaginary modes and those under 50 cm⁻¹ raised to that, which understates the entropy of what is loosely bound.", "°C": [200, 300, 400], "forward": {"rev-vdW-DF2_zero_point_change_to_the_top_eV": -0.05, "rev-vdW-DF2_prefactor_over_the_top_at_300_°C_per_s": "1.3e+12", "log10_rate_constant_per_s": {"rev-vdW-DF2": [-6.1, -2.9, -0.7], "r²SCAN+rVV10": [-9.3, -5.6, -2.9], "optB88-vdW": [-6.0, -2.8, -0.6], "RPBE": [-7.3, -3.9, -1.5], "range": [3.3, 2.8, 2.3], "range_without_RPBE": [3.3, 2.8, 2.3]}}, "backward": {"rev-vdW-DF2_zero_point_change_to_the_top_eV": -0.02, "rev-vdW-DF2_prefactor_over_the_top_at_300_°C_per_s": "1.9e+13", "log10_rate_constant_per_s": {"rev-vdW-DF2": [6.6, 7.8, 8.7], "r²SCAN+rVV10": [8.8, 9.6, 10.2], "optB88-vdW": [6.4, 7.7, 8.6], "RPBE": [5.9, 7.2, 8.2], "range": [2.9, 2.4, 2.0], "range_without_RPBE": [2.4, 1.9, 1.6]}}}, "in_rev-vdW-DF2": {"apart": {"CCCCC*": "C to 1 Ni and 1 Si; C to 1 Si (×2)", "C*": "C to 1 Ni and 3 Si", "CCCC*": "C to 1 Ni and 2 Si (×2); C to 1 Si; C to 1 Ni and 1 Si"}, "along_the_path": {"before": {"eV_against_the_top_on_the_structures_mesh": -1.24, "parting_C4–C5_Å": 1.34, "bonded": "C to 1 Ni and 1 Si; C to 1 Si (×3); C to 1 Ni and 2 Si"}, "top": {"eV_against_the_top_on_the_structures_mesh": 0.0, "parting_C4–C5_Å": 2.3, "bonded": "C to 1 Ni and 1 Si; C to 1 Si (×2); C to 1 Ni and 2 Si"}, "after": {"eV_against_the_top_on_the_structures_mesh": -0.28, "parting_C4–C5_Å": 3.27, "bonded": "C to 1 Ni and 1 Si; C to 1 Si (×2); C to 1 Ni and 2 Si"}}, "at_the_top": {"bonds_to_the_slab_Å": {"C1–Si(s)": [1.89], "C1–Ni(s)": [1.94], "C2–Si(s)": [1.97], "C4–Si(s)": [1.87], "C5–Si(s)": [1.86, 1.86], "C5–Ni(s)": [2.04]}, "own_bonds_Å": {"C1–C2": 1.39, "C2–C3": 1.38, "C3–C4": 1.27}, "bader_charge_e": -3.78, "bader_charges_e": {"C1": -0.87, "C2": -0.48, "C3": -0.26, "C4": -0.58, "C5": -1.59}, "work_function_eV": {"clean": 4.74, "with_it": 5.1}, "d_band_centre_of_the_bonded_atoms_when_clean_eV": -2.67, "largest_move_of_a_slab_atom_Å": 0.83, "wavenumbers_cm-1": "306i 191 275 314 344 356 432 464 523 577 644 717 1026 1296 1746", "structure_Å": "C1 0.00 0.00 0.85; C2 -1.10 -0.52 1.52; C3 -2.06 0.37 1.96; C4 -2.74 1.43 1.76; C5 -1.13 2.91 1.04; Ni(s) 0.52 -0.99 -0.75; Si(s) 0.34 1.85 0.63; Si(s) -1.52 -1.88 0.16; Si(s) -3.43 1.35 0.02; Ni(s) -1.49 2.36 -0.89; Si(s) -1.45 4.54 0.22"}}, "notes_on_the_results": {"doubts": ["CCCC* moves an atom of the slab by 1.09 Å, so it doesn't simply lie on the face as that was cut.", "The top moves an atom of the slab by 0.83 Å, so it doesn't simply lie on the face as that was cut."]}, "run_times": ["a search for a fragment's poses with the learned potential PET-MAD (113 atoms): 886 s on 16 vCPUs (Intel Xeon).", "a search for a step's saddles with the learned potential PET-MAD (113 atoms): 862 s on 16 vCPUs (Intel Xeon).", "rev-vdW-DF2 search for a saddle and its ends in our DFT code, with the learned potential PET-MAD choosing the steps (113 atoms): 629 s on 16 vCPUs (AMD EPYC).", "rev-vdW-DF2 relaxation of a slab in our DFT code (108 atoms): 33 s on 16 vCPUs (AMD EPYC).", "rev-vdW-DF2 single point on a slab in our DFT code, with a search for lower electronic states, 3 runs (108 to 113 atoms): 26 to 1,029 s each on 16 vCPUs (AMD EPYC, Intel Xeon).", "r²SCAN+rVV10 single point on a slab in our DFT code, with a search for lower electronic states, 2 runs (108 to 113 atoms): 128 to 183 s each on 16 vCPUs (AMD EPYC).", "optB88-vdW single point on a slab in our DFT code, with a search for lower electronic states, 2 runs (108 to 113 atoms): 47 to 83 s each on 16 vCPUs (AMD EPYC, Intel Xeon).", "RPBE single point on a slab in our DFT code, with a search for lower electronic states, 2 runs (108 to 113 atoms): 45 to 67 s each on 16 vCPUs (AMD EPYC).", "searches for saddles and their ends with a learned potential, and not DFT (113 atoms): 13 s on one shared H100.", "rev-vdW-DF2 force constants of an adsorbate by finite differences in our DFT code (113 atoms): 778 s on 16 vCPUs (Intel Xeon)."]}